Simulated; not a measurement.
{"formula": "GaAtBr", "space_group": "P1", "property": "refractive index and optical absorption", "method": {"name": "r²SCAN+rVV10 by independent particles, moved to HSE06's gap, without excitons, local fields, phonons or spin–orbit coupling", "program": "dft", "known_error": "In our tests on 54 crystals with direct gaps over 1.2 eV, it missed the refractive index measured below the gap by 3% on average, while Abbe numbers were about a quarter too high, and absorption near the edge was often only half the measured."}, "notes": ["Local fields would lower the index and the absorption most for light polarised perpendicular to its chains. If p, d or f levels of At form a band edge, spin–orbit coupling mixes them, which can shrink the spread between polarisations.", "The onsets share the error of HSE06's gap. We have no test against measurement on compounds of Po or At, and in our tests on 56 of Tl, Pb or Bi, HSE06 without spin–orbit coupling missed the measured gap by 0.5 eV on average, and was usually too wide.", "Coordinates of k are in the reciprocal axes of the conventional cell.", "The remaining notes are on the crystal's structure and ground state.", "Nearly all the compounds of At from which the hull is built are copies of like elements' compounds, so a missing competing phase is likelier than usual.", "Spin–orbit coupling, left out unless a result names it, is strong in At. In our r²SCAN tests it raised four astatides' formation energies by 0.2 eV per At atom, lowered KAtF₄'s by as much, and narrowed the astatides' gaps by up to 0.9 eV.", "The gap in r²SCAN+rVV10 is typically 20 to 30% too narrow, by our tests.", "With spin–orbit coupling a gap in r²SCAN+rVV10 is usually too narrow, so it needn't be nearer the real one than the gap without."], "caution": "Some of these results are doubtful; see the notes after them.", "values": {"refractive_index_at_long_wavelengths": 2.2, "electronic_permittivity": 4.83, "refractive_index_at_589_nm": 2.39, "refractive_index_at_589_nm_by_polarisation": {"at 39° from b": 2.27, "at 44° from c": 2.42, "at 40° from a": 2.48}, "birefringence_at_long_wavelengths": 0.162, "birefringence_at_589_nm": 0.21, "abbe_number": null, "onset_of_direct_absorption_at_1_per_μm_eV": 2.49, "onset_above_band_gap_eV": 0.13, "onset_of_direct_absorption_at_10_per_μm_eV": 2.96, "direct_absorption_at_589_nm_per_μm": 0, "efficiency_of_an_ideal_solar_cell_0.5_μm_thick_by_direct_absorption_percent": 11.8}, "structure": {"cell": {"a": 5.268, "b": 6.643, "c": 6.836, "alpha": 81.79, "beta": 82.7, "gamma": 82.27}, "sites": [["Ga", "1a", 0, 0, 0], ["Ga", "1a", 0.3281, 0.147, 0.1321], ["At", "1a", 0.1394, 0.7257, 0.7577], ["At", "1a", 0.6667, 0.84, 0.3075], ["Br", "1a", 0.22, 0.3824, 0.3585], ["Br", "1a", 0.6653, 0.2678, 0.8627]], "relaxed_in": "r²SCAN+rVV10", "starting_structure": "a guess, made by putting other elements into another crystal's structure, with its cell estimated from like compounds, by learned potentials and a fit to DFT's volumes"}, "ground_state": {"method": "r²SCAN+rVV10", "program": "dft", "energy_above_hull_meV_per_atom": 14, "magnetic_order": "none"}, "notes_on_the_results": {"notes": ["Every transition is moved up by 0.49 eV, which makes the least direct gap 2.47 eV, as in HSE06. The band gap in HSE06 is 2.37 eV, and without phonons nothing is absorbed between the two.", "The transition across r²SCAN+rVV10's least direct gap, at a point near k = (0.26, 0.24, 0.27), is allowed: its Kane energy 2|p|²/m is 1.66 eV, as a mean over polarisations.", "Some polarisation reaches 1 per μm at 2.47 eV, and at 2.88 eV all of them do, a spread of 0.41 eV. The first polarisation lies at 21° from a and the last at 31° from b, 88° apart.", "Up to 9 eV, the mean ε₂, smoothed by 0.1 eV, has peaks of 3.7 at 3.8 eV, 5.7 at 5.3 eV and 5.0 at 7.3 eV.", "The mean index rises by 0.2725 from 656 to 486 nm, for an Abbe number of 5.1, which doesn't count, since the crystal absorbs at or near those wavelengths.", "Sunlight (AM1.5G) offers 8.0 mA/cm² above the band gap of 2.37 eV, of which a film 500 nm thick on a mirror, with no reflection at its front, absorbs 6.2 by direct transitions. With only the radiative loss of a perfect absorber with that gap, a film's efficiency would be 11.8%.", "Spin–orbit coupling, which is left out, narrows the least direct gap by 0.71 eV, and may move the onsets by as much. The absorption at 589 nm could then be much stronger. A solar cell's efficiency could be far from this one."]}, "run_times": {"this_property": ["HSE06 single point with band energies (6 atoms, 45 k-points, bands at 9 k-points): 61 s on 16 vCPUs (Intel Xeon).", "r²SCAN+rVV10 single point with independent-particle optics, 2 runs (6 atoms, 80 k-points): 2.0 min (1 k-point for the optics, 14 empty bands) and 19 min (40 empty bands, k·p interpolation between the k-points) on 4 vCPUs (Intel Xeon).", "Together these used 1.7 vCPU-hours."]}}